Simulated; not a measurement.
{"formula": "Sr3P4", "space_group": "Fdd2", "property": "point defect", "of": {"defect": "N on P's site", "site": ["P", "16b", 0.0915, 0.1726, 0.9948]}, "method": {"name": "r²SCAN+rVV10 supercell at one k-point, searched from several starting structures in PBEsol, corrected for its size, and set against HSE06's band edges", "program": "VASP 6.6.1, with our DFT code for the band edges and the permittivity, and pydefect 0.10.1 for the correction", "known_error": "This sort of defect wasn't checked systematically, but donors' levels deeper than 0.1 eV were 0.4 eV from measured ones on average, and anion vacancies' 0.6 eV; formation energies were 0.5 eV off for Schottky and Frenkel pairs, nearly all in halides, and a like calculation of neutral oxygen vacancies was 0.8 eV off."}, "notes": ["Charges from +2 to −2 were calculated, in a supercell of 56 atoms whose images lie 11.7 Å apart. There, at one mean-value k-point, away from Γ, VASP relaxed 15 defect structures with PBEsol, and then, with r²SCAN+rVV10, the best at each charge that the defect held. A relaxation stops, often at its first step in the second functional, once it is predicted to gain under 4 meV more in the first or 8 meV in the second, and that gain is counted. One that runs out of steps may have up to 50 meV left. The size correction (after Kumagai and Oba) uses a static permittivity of 12.3 to 16.3 by axis. Of two sites it is on the one that is lowest at a charge of 0, by 0.67 eV in PBEsol. Its other charges were started only there, and on another site its levels may differ.", "N₂ is taken as no richer than at 1000 K and 1 bar, and all else is at 0 K."], "caution": "Some of these results are doubtful; see the notes after them.", "structure": {"cell": {"a": 14.26, "b": 17.33, "c": 5.833}, "sites": [["Sr", "8a", 0, 0, 0], ["Sr", "16b", 0.0022, 0.1684, 0.5048], ["P", "16b", 0.0808, 0.4988, 1.002], ["P", "16b", 0.0915, 0.1726, 0.9948]], "relaxed_in": "r²SCAN+rVV10", "starting_structure": "a measured one from the Crystallography Open Database"}, "values": {"host_band_gap_eV": 1.5, "stable_charges": [2, 1, 0], "transition_levels": [{"charges": "+2/+1", "above_valence_band_eV": 0.07, "below_conduction_band_eV": 1.43}, {"charges": "+1/0", "above_valence_band_eV": 0.46, "below_conduction_band_eV": 1.03}], "formation_energy_with_fermi_level_at_valence_band_top_eV": {"+2": 1.2, "+1": 1.27, "0": 1.73}, "formation_energy_with_fermi_level_in_mid_gap_eV": 1.73, "growth_for_these_energies": {"favours_the_defect": "most", "chemical_potentials_from_elements_at_0_K_eV": {"N": -1.22, "P": -0.57}, "in_equilibrium_with": ["solid SrP from the Materials Project", "solid Sr₃P₃N₇ from OQMD"]}, "unpaired_electrons": {"+2": 0, "+1": 1, "0": 0}, "capture_of_a_carrier": {"charge_before": 1, "captures": "electron", "zero_phonon_line_eV": 1.03, "relaxation_energy_eV": 0.38, "mean_phonon_energy_meV": 37, "huang_rhys_factor": 10.1, "classical_barrier_to_nonradiative_capture_eV": 0.28, "emission_peak_if_radiative_eV": 0.65, "emission_width_at_300_K_eV": 0.36}}, "ground_state": {"method": "r²SCAN+rVV10", "program": "our DFT code", "energy_above_hull_meV_per_atom": 0, "magnetic_order": "none"}, "notes_on_the_results": {"notes": ["Aligned by the mean electrostatic potential, HSE06's valence-band top lies 0.24 eV below r²SCAN+rVV10's, and its conduction-band bottom 0.18 eV above r²SCAN+rVV10's, whose gap is 1.07 eV with the supercell's settings. Unless it is said below, a deep level stays put while those edges move, so its depth changes by that edge's shift.", "At a charge of 0, it has 1 P at 1.70 Å, where P had 1 P at 2.23 Å, and lies 0.6 Å off the site. At a charge of +1, with one unpaired electron and 66% of the atoms' spin on one N and one P, it has 1 P at 1.63 Å, where P had 1 P at 2.23 Å, and lies 0.8 Å off the site. At a charge of +2, it has 1 P at 1.60 Å, where P had 1 P at 2.23 Å, and lies 0.9 Å off the site.", "At a charge of +1 the defect can capture an electron from the conduction-band bottom, which frees 1.03 eV. The atoms then move, by 3.1 amu^½ Å in mass-weighted distance, and give 0.38 eV to phonons, so the emission peaks at 0.65 eV. Of that relaxation, 0.09 eV is the correction for the cell's size, mostly for the ions' polarisation beyond it. The motion and its forces are only those within the cell. By the forces that set off that motion, the phonons' mean energy is 37 meV, and so the Huang–Rhys factor is 10. That makes the band 0.28 eV wide at half its height in the cold, and 0.36 eV at 300 K. The two states' parabolas cross 0.28 eV up, which is the classical barrier to capture without light. Any error in HSE06's gap passes into these energies. Stiff modes rule the phonons' mean energy, so the Huang–Rhys factor is a lower bound. In our tests in GaN, this method's emission peaks were 0.15 to 0.9 eV too low.", "That near the valence-band top, and at so high a charge, (+2/+1) may not lie in the gap at all, given the error of the correction for the cell's size.", "With the Fermi level at the valence-band top, the formation energy is 4.27 eV at a charge of −1 and 5.79 eV at −2. By these runs those charges are never stable, and in a larger cell the defect may not keep them.", "The level (+2/+1) lies inside r²SCAN's own valence band, and would leave the gap if it moved with that edge to HSE06's. An electron that might trap itself beside it wasn't sought. Only the nearest neighbours are listed, so longer bonds may be left out.", "The remaining notes are on the crystal's structure and ground state.", "At its size, the gap in r²SCAN+rVV10 is typically 20 to 40% too narrow, by our tests, and can be under half the real one."]}, "run_times": {"this_property": ["Our DFT code, r²SCAN single point, 2 runs (14 atoms): 14 s (24 k-points) and 38 s (160 k-points) on 4 vCPUs (AMD EPYC).", "Our DFT code, r²SCAN single point with band energies (14 atoms, 24 k-points, bands at 45 k-points): 9 s on 16 vCPUs (AMD EPYC).", "Our DFT code, r²SCAN single point with band energies, 3 runs (14 atoms): from 17 s (24 k-points, bands at 15 k-points) to 23 s (24 k-points, bands at 26 k-points) on 4 vCPUs (AMD EPYC), summing to 60 s.", "Our DFT code, HSE06 single point with band energies (14 atoms, 75 k-points, bands at 4 k-points): 4.7 min on 16 vCPUs (AMD EPYC).", "Our DFT code, r²SCAN DFPT Γ-point phonons, permittivity and Born charges with their ground state (14 atoms, 81 k-points, further k-points of its own for the field's response): 76 s on 16 vCPUs (AMD EPYC).", "pydefect, finite-size charge corrections, 35 runs: 2 to 3 s each on 4 vCPUs (AMD EPYC), summing to 88 s.", "Its runs, timed or not, include those on the perfect crystal, and any on an element, but not those behind its hull of competing phases."]}}